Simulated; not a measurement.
{"series": "Capture at the levels of Fe_Ga–v_N in wurtzite GaN", "what_changes": "the charge", "about": "These values are gathered from the members' own records, and the series may have further members that aren't given here. A pair of members is compared in the methods that have both. The methods disagree on it if two put it in opposite orders, each by more than any stated margin, and it's otherwise too close to tell if one is within that margin. Signs are counted likewise. A percentage is null where the mean size is within the margin. Agreement between methods doesn't show that they're right.", "quantities": [{"quantity": "the level above the valence band, in eV", "methods_and_checks": ["DFT, in supercells of 120 to 224 sites, with the screened hybrid HSE06, r²SCAN with 1/ε∞ of exact exchange (DD-r²SCAN), the middle-range hybrid HISS and plain r²SCAN. Each has its own band edges and its own curves, along the line between the two charges' minima. A small v is a vacancy. HSE06's levels passed their lab check, missing 55 measured ones, mostly in Si, Ge and GaN, by 0.13 eV on average (10% of the gap), while HISS's and r²SCAN's failed it. HSE06's differences within a host missed by 0.14 eV, nearly their own mean size, its only three in oxides were about 0.4 eV too shallow, and no gate oxide or silicon nitride was checked."], "members": [{"member": "(+2/+1)", "HSE06": 0.74, "DD-r²SCAN": 0.97, "HISS": 1.45, "r²SCAN": 0.15}, {"member": "(+1/0)", "HSE06": 1.54, "DD-r²SCAN": 1.86, "HISS": 1.64, "r²SCAN": 1.18}, {"member": "(0/-1)", "note": "Its own record has further notes.", "HSE06": 2.65, "DD-r²SCAN": 2.84, "HISS": 3.33, "r²SCAN": 1.7}], "agreement": {"margin": 0.03, "all methods": {"on_each_member's_sign": {"agree": 3, "disagree": 0}, "on_each_pair's_order": {"agree": 3, "disagree": 0}}, "DD-r²SCAN against HSE06": {"on_each_member's_sign": {"agree": 3, "disagree": 0}, "on_each_pair's_order": {"agree": 3, "disagree": 0}, "mean_difference": 0.247, "mean_absolute_difference_as_percent_of_the_mean_size": 15.0, "mean_absolute_difference_in_changes_between_members_as_percent_of_their_mean_size": 6.8}, "HISS against HSE06": {"on_each_member's_sign": {"agree": 3, "disagree": 0}, "on_each_pair's_order": {"agree": 3, "disagree": 0}, "mean_difference": 0.497, "mean_absolute_difference_as_percent_of_the_mean_size": 30.2, "mean_absolute_difference_in_changes_between_members_as_percent_of_their_mean_size": 31.9}, "r²SCAN against HSE06": {"on_each_member's_sign": {"agree": 3, "disagree": 0}, "on_each_pair's_order": {"agree": 3, "disagree": 0}, "mean_difference": -0.633, "mean_absolute_difference_as_percent_of_the_mean_size": 38.5, "mean_absolute_difference_in_changes_between_members_as_percent_of_their_mean_size": 30.9}}}, {"quantity": "the mean of the two charges' relaxation energies, in eV", "methods_and_checks": ["DFT, in supercells of 120 to 224 sites, with the screened hybrid HSE06, r²SCAN with 1/ε∞ of exact exchange (DD-r²SCAN), the middle-range hybrid HISS and plain r²SCAN. Each has its own band edges and its own curves, along the line between the two charges' minima. A small v is a vacancy. These missed their lab check: 20 in HSE06, mostly in GaN, were too large by 0.17 eV on average (53% of their mean), as an offset and not a factor, though changes within a host were good to 28%."], "members": [{"member": "(+2/+1)", "note": "r²SCAN's rests on an extended curve.", "HSE06": 0.99, "DD-r²SCAN": 0.95, "HISS": 1.13}, {"member": "(+1/0)", "HISS": 0.56, "r²SCAN": 0.53}, {"member": "(0/-1)", "note": "Its own record has further notes.", "HSE06": 0.87, "DD-r²SCAN": 0.9, "HISS": 1.03, "r²SCAN": 0.72}]}, {"quantity": "the classical barrier to capturing an electron, in eV, where the level is in the gap and the curves give one under 2.5", "methods_and_checks": ["DFT, in supercells of 120 to 224 sites, with the screened hybrid HSE06, r²SCAN with 1/ε∞ of exact exchange (DD-r²SCAN), the middle-range hybrid HISS and plain r²SCAN. Each has its own band edges and its own curves, along the line between the two charges' minima. A small v is a vacancy. These missed their lab check: half of 16 in HSE06 were 0.12 to 2.3 eV where the measured activation energy is under 0.09, so a high one doesn't show that the real capture is slow."], "members": [{"member": "(+2/+1)", "note": "HSE06's rests on an extended curve."}, {"member": "(+1/0)", "note": "HSE06's, DD-r²SCAN's, HISS's and r²SCAN's rest on an extended curve."}, {"member": "(0/-1)", "note": "Its own record has further notes.", "HSE06": 0.03, "DD-r²SCAN": 0.0, "HISS": 0.02, "r²SCAN": 0.0}]}, {"quantity": "the classical barrier to capturing a hole, in eV, where the level is in the gap and the curves give one under 2.5", "methods_and_checks": ["DFT, in supercells of 120 to 224 sites, with the screened hybrid HSE06, r²SCAN with 1/ε∞ of exact exchange (DD-r²SCAN), the middle-range hybrid HISS and plain r²SCAN. Each has its own band edges and its own curves, along the line between the two charges' minima. A small v is a vacancy. These missed their lab check: half of 16 in HSE06 were 0.12 to 2.3 eV where the measured activation energy is under 0.09, so a high one doesn't show that the real capture is slow."], "members": [{"member": "(+2/+1)", "note": "DD-r²SCAN's and HISS's rest on an extended curve.", "HSE06": 0.01, "DD-r²SCAN": 0.0, "HISS": 0.01}, {"member": "(+1/0)"}, {"member": "(0/-1)", "note": "Its own record has further notes. r²SCAN's rests on an extended curve."}]}]}